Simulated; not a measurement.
{"molecule": "HfCp(OH)", "what": "How (cyclopentadienyl)(hydroxo)hafnium ionises, takes up an electron and breaks into ions, in the gas", "formula": "C5H6HfO", "ligands": {"Cp": "cyclopentadienyl", "OH": "hydroxo"}, "about": "Each species is calculated as one molecule in vacuum, in its lowest form found. Molecules are chosen to fill series, and some have never been made.", "series": ["The ions of MCp(OH), in the gas", "The ions of Hf(OH)X, in the gas", "The ions of HfCpX, in the gas", "The ions of HfCpₙ(OH), in the gas", "The ions of HfCp₂₋ₙ(OH)ₙ, in the gas", "The ions of HfCp(OH)ₙ, in the gas", "Ions by the loss of Cp from MCp(OH), in the gas", "Ions by the loss of X from Hf(OH)X, in the gas", "Ions by the loss of Cp from HfCpX, in the gas", "Ions by the loss of Cp from HfCp(OH)ₙ, in the gas", "Ions by the loss of OH from MCp(OH), in the gas", "Ions by the loss of OH from Hf(OH)X, in the gas", "Ions by the loss of X from HfCpX, in the gas", "Ions by the loss of OH from HfCpₙ(OH), in the gas", "Ions by the loss of OH from HfCp(OH)ₙ, in the gas"], "method": {"program": "PySCF 2.15.1, with density fitting. Our own code converges most of its orbitals, by direct minimisation, moves the atoms, and does some of its sums in a faster order.", "structures": "Relaxed in ωB97X-D3(BJ) and def2-TZVP (def2-SVP on C and H past 12 atoms), with core potentials beyond Kr, and with diffuse s and p functions for an anion. Differences of its forces gave the harmonic vibrations. Hirshfeld's charges and spins rest on spherical, spin-restricted Hartree–Fock atoms in their ground configurations, with fractional fillings.", "search": "A neutral's shapes, conformers and spins were searched with the learned potential OrbMol-v2, and then with DFT. Each ion was relaxed in its likely spins, first in def2-SVP, from the neutral's structure, from forms that the potential proposed and, with up to 8 atoms, from stretched and bent ones. It's the lowest form that any start reached, even if its bonds changed. Other isomers weren't searched for, and may lie lower.", "energies": "Differences of single points on those structures, with all electrons and scalar relativity (X2C), in x2c-TZVPPall with diffuse s, p and d functions (on H, x2c-TZVPall with a diffuse s). Each electronic state is the lowest found in ωB97X-D3(BJ), and the other methods start from it. Open shells are unrestricted, and so is a singlet where that was found to lower it. The main method is ωB97M-V, whose VV10 term is added after convergence, and B2GP-PLYP is a double hybrid. Each species has the spin that is lowest in ωB97M-V, unless all three other functionals put another lower. PBE0, and r²SCAN more so, tend to spread a hole or an extra electron too widely, which makes such ions too stable. An anion counts only if it holds its electron, in ωB97M-V and at its own structure, since the energy of one that doesn't depends on the basis.", "CCSD(T)": "On BHandHLYP's determinant of the same state, in x2c-QZVPPall with diffuse s to f functions (on H, x2c-TZVPPall with diffuse s and p). The empty orbitals are cut to the natural ones with fillings over about 10⁻⁴, and MP2 adds the rest. The valence is correlated, with the outer core of groups 1 to 12 and the filled d shell of groups 13 and 14. It isn't extrapolated to a complete basis.", "shared_terms": "Every method's value includes the same spin–orbit shift, from two-component X2C with Boettger's screening, in a split-valence basis, with 30% exact and 70% non-collinear Slater exchange, whose spin part is scaled where a transition metal's spin would otherwise change. In tests that scaling itself lowered a state by up to 0.14 eV (2% of an ionisation energy), and which states had it isn't recorded. The shift can also miss much of a degenerate level's lowering, which matters most in small radicals of heavy metals. Adiabatic values and thresholds are for 0 K, with the same unscaled zero-point energies. Vertical ones have none. An affinity is positive where the anion lies below the neutral.", "neutrals_whose_search_was_refined_in_PBE0-D3(BJ)_in_dft": ["Hf(OH)", "Cp", "OH"]}, "checks_against_measurements": ["On 24 measured vertical ionisation energies of transition metals' compounds (d⁰ and d¹⁰ halides and oxides, metallocenes and two carbonyls), ωB97M-V is off by a mean of 0.22 eV (2.3%), which passes the limit of 5% that was set beforehand, as do its trends. It had no case like this one, so this counts as unchecked.", "On 23 measured adiabatic ionisation energies of transition metals' compounds (small oxides, carbonyls, Cp compounds and three monofluorides), ωB97M-V is off by a mean of 0.22 eV (2.9%), which passes the limit of 5% that was set beforehand, as do its trends. It had no case like this one, so this counts as unchecked.", "On 36 measured adiabatic electron affinities of transition metals' compounds (mostly oxides and carbonyls, with only two halides), ωB97M-V is off by a mean of 0.20 eV (9.8%), which passes the limit of 12% that was set beforehand, as do its trends. It had no case like this one, so this counts as unchecked.", "On 14 measured vertical detachment energies (two thirds of them of metal halides' closed-shell anions), ωB97M-V is off by a mean of 0.13 eV (2.7%), but that is too few to judge. It gave no value for 1 more. Its mean signed error is -2.0%, and its largest is 0.22 eV. Its differences between related molecules are 17% off, and 5 of the 5 that are clearly not zero have the right sign. The other methods' mean errors are PBE0-D3(BJ) 11.1% on 14, r²SCAN-D4 15.0% on 14, B2GP-PLYP-D3(BJ) 5.4% on 14, CCSD(T) 1.2% on 14.", "On 16 measured thresholds of dissociative ionisation (of halomethanes, three hydrides and three carbonyls), ωB97M-V is off by a mean of 0.25 eV (2.1%), which passes the limit of 3% that was set beforehand, as do its trends. It had no case like this one, so this counts as unchecked.", "Vertical affinities and the other thresholds have no check of their own."], "check_of_the_search": "120 of these molecules, of up to 25 atoms, were drawn at random and calculated again from other starts, with twice the search. Of 63 main-group ones, 59 kept their ionisation energies and adiabatic affinity within 0.05 eV (about 0.5% of an ionisation energy), and in 1 a value changed by over 0.2 eV or only one search found the ion. Of 57 with a transition metal, 54 kept their ionisation energies and adiabatic affinity within 0.05 eV (about 0.5% of an ionisation energy), and in none a value changed by over 0.2 eV or only one search found the ion.", "check_in_a_second_code": "Psi4 1.11 repeated ωB97M-V's single points for 56 small molecules drawn at random, from its own first guess and with no search for the electronic state. Of 99 adiabatic ionisation energies and affinities, 88 agree within 0.02 eV (about 0.2% of an ionisation energy, or 1% of an affinity), and 9 differ by over 0.1 eV. In 8 of those Psi4's total energies are the higher, as they would be if it stopped in a higher state. The median difference is 0.3 meV. ", "doubts": ["Some of these results are doubtful; see the notes after them."], "ionisation": {"vertical_ionisation_energy": {"eV": {"ωB97M-V": 6.39, "PBE0-D3(BJ)": 6.3, "r²SCAN-D4": 6.42, "B2GP-PLYP-D3(BJ)": 6.22, "CCSD(T)": 6.33}, "agreement": "They agree on its sign, and span 0.20 eV (3% of ωB97M-V's).", "of_which_eV": {"spin–orbit": 0.08}}, "adiabatic_ionisation_energy": {"eV": {"ωB97M-V": 6.1, "PBE0-D3(BJ)": 5.94, "r²SCAN-D4": 5.94, "B2GP-PLYP-D3(BJ)": 5.99, "CCSD(T)": 6.11}, "agreement": "They agree on its sign, and span 0.17 eV (3% of ωB97M-V's).", "of_which_eV": {"zero-point": 0.04, "spin–orbit": 0.04}}, "the_ion's_relaxation_from_the_neutral's_structure_in_ωB97M-V_eV": -0.29, "the_orbital_that_is_emptied_in_ωB97M-V": {"percent_on": {"Hf 6s": 53, "Hf 5d": 42}, "rms_radius_Å": 1.8, "note": "One of the two states is a broken-symmetry singlet, which can make this orbital too local.", "without_that_electron_it_is_a": "doublet"}}, "attachment": {"vertical_electron_affinity": {"eV": {"ωB97M-V": 0.17, "PBE0-D3(BJ)": 0.26, "r²SCAN-D4": 0.3, "B2GP-PLYP-D3(BJ)": 0.19, "CCSD(T)": 0.35}, "agreement": "They agree on its sign, and span 0.18 eV (106% of ωB97M-V's).", "of_which_eV": {"spin–orbit": 0.03}}, "adiabatic_electron_affinity": {"eV": {"ωB97M-V": 0.19, "PBE0-D3(BJ)": 0.27, "r²SCAN-D4": 0.31, "B2GP-PLYP-D3(BJ)": 0.24, "CCSD(T)": 0.38}, "agreement": "They agree on its sign, and span 0.19 eV (100% of ωB97M-V's).", "of_which_eV": {"zero-point": 0.07, "spin–orbit": -0.04}}, "anion's_vertical_detachment_energy": {"eV": {"ωB97M-V": 0.2, "PBE0-D3(BJ)": 0.27, "r²SCAN-D4": 0.29, "B2GP-PLYP-D3(BJ)": 0.23, "CCSD(T)": 0.38}, "agreement": "They agree on its sign, and span 0.18 eV (90% of ωB97M-V's).", "of_which_eV": {"spin–orbit": -0.03}}, "the_ion's_relaxation_from_the_neutral's_structure_in_ωB97M-V_eV": -0.02, "the_extra_electron's_orbital_in_the_relaxed_anion_in_ωB97M-V": {"percent_on": {"Hf 5d": 76, "C 2p": 13, "Hf 6s": 7, "beyond the free atoms' filled and partly filled shells": 4}, "rms_radius_Å": 1.9, "note": "One of the two states is a broken-symmetry singlet, which can make this orbital too local.", "without_that_electron_it_is_a": "singlet"}}, "breaking": {"a_threshold_is": "The least energy that an electron has to bring, for two parts at rest in their lowest forms. An ion can appear later than that, since no barrier or rate of breaking is calculated, and attachment happens only at the molecule's resonances, which aren't calculated either. A negative threshold means that the step gives out energy. To break a bond into neutrals or an ion pair, an electron usually has to excite the molecule first, which can take several eV more than the energy given. Only the breaks that are listed were calculated, and another, such as one within a ligand or the loss of H2 or HX, may need less.", "breaks": [{"parts": [{"species": "Hf(OH)", "name": "hydroxohafnium", "spins": {"Hf(OH)": "doublet", "Hf(OH)⁺": "singlet", "Hf(OH)⁻": "triplet"}, "in_ωB97M-V_eV": {"adiabatic ionisation energy": 6.42, "adiabatic electron affinity": -0.16}}, {"species": "Cp", "name": "cyclopentadienyl radical", "spins": {"Cp": "doublet", "Cp⁺": "triplet", "Cp⁻": "singlet"}, "in_ωB97M-V_eV": {"adiabatic ionisation energy": 8.32, "adiabatic electron affinity": 1.78}}], "thresholds": [{"bond dissociation energy at 0 K": "HfCp(OH) → Hf(OH) + Cp", "eV": {"ωB97M-V": 4.31, "PBE0-D3(BJ)": 4.32, "r²SCAN-D4": 4.34, "B2GP-PLYP-D3(BJ)": 4.42, "CCSD(T)": 4.27}, "agreement": "They agree on its sign, and span 0.15 eV (3% of ωB97M-V's).", "of_which_eV": {"zero-point": -0.17, "spin–orbit": -0.05}}, {"dissociative ionisation": "e⁻ + HfCp(OH) → Hf(OH)⁺ + Cp + 2 e⁻", "eV": {"ωB97M-V": 10.73, "PBE0-D3(BJ)": 10.75, "r²SCAN-D4": 10.72, "B2GP-PLYP-D3(BJ)": 10.86, "CCSD(T)": 10.77}, "agreement": "They agree on its sign, and span 0.14 eV (1% of ωB97M-V's).", "of_which_eV": {"zero-point": -0.14, "spin–orbit": 0.03}, "dissociation_energy_of_HfCp(OH)⁺_into_these_in_ωB97M-V_eV": 4.63}, {"dissociative ionisation": "e⁻ + HfCp(OH) → Hf(OH) + Cp⁺ + 2 e⁻", "eV": {"ωB97M-V": 12.63, "PBE0-D3(BJ)": 12.57, "r²SCAN-D4": 12.54, "B2GP-PLYP-D3(BJ)": 12.61, "CCSD(T)": 12.66}, "agreement": "They agree on its sign, and span 0.12 eV (1% of ωB97M-V's).", "of_which_eV": {"zero-point": -0.09, "spin–orbit": -0.05}, "dissociation_energy_of_HfCp(OH)⁺_into_these_in_ωB97M-V_eV": 6.53}, {"dissociative attachment": "e⁻ + HfCp(OH) → Hf(OH)⁻ + Cp", "eV": {"ωB97M-V": 4.47, "PBE0-D3(BJ)": 4.24, "r²SCAN-D4": 4.15, "B2GP-PLYP-D3(BJ)": 4.54, "CCSD(T)": 4.32}, "agreement": "They agree on its sign, and span 0.39 eV (9% of ωB97M-V's).", "of_which_eV": {"zero-point": -0.2, "spin–orbit": 0.04}, "dissociation_energy_of_HfCp(OH)⁻_into_these_in_ωB97M-V_eV": 4.66}, {"dissociative attachment": "e⁻ + HfCp(OH) → Hf(OH) + Cp⁻", "eV": {"ωB97M-V": 2.53, "PBE0-D3(BJ)": 2.59, "r²SCAN-D4": 2.65, "B2GP-PLYP-D3(BJ)": 2.59, "CCSD(T)": 2.46}, "agreement": "They agree on its sign, and span 0.19 eV (8% of ωB97M-V's).", "of_which_eV": {"zero-point": -0.17, "spin–orbit": -0.05}, "dissociation_energy_of_HfCp(OH)⁻_into_these_in_ωB97M-V_eV": 2.72}, {"ion pair": "e⁻ + HfCp(OH) → Hf(OH)⁺ + Cp⁻ + e⁻", "eV": {"ωB97M-V": 8.95, "PBE0-D3(BJ)": 9.02, "r²SCAN-D4": 9.03, "B2GP-PLYP-D3(BJ)": 9.02, "CCSD(T)": 8.96}, "agreement": "They agree on its sign, and span 0.08 eV (1% of ωB97M-V's).", "of_which_eV": {"zero-point": -0.14, "spin–orbit": 0.03}}]}, {"parts": [{"species": "HfCp", "name": "(cyclopentadienyl)hafnium", "spins": {"HfCp": "doublet", "HfCp⁺": "singlet", "HfCp⁻": "triplet"}, "in_ωB97M-V_eV": {"adiabatic ionisation energy": 5.97, "adiabatic electron affinity": 0.23}}, {"species": "OH", "name": "hydroxyl radical", "spins": {"OH": "doublet", "OH⁺": "triplet", "OH⁻": "singlet"}, "in_ωB97M-V_eV": {"adiabatic ionisation energy": 12.98, "adiabatic electron affinity": 1.7}}], "thresholds": [{"bond dissociation energy at 0 K": "HfCp(OH) → HfCp + OH", "eV": {"ωB97M-V": 5.75, "PBE0-D3(BJ)": 5.61, "r²SCAN-D4": 5.71, "B2GP-PLYP-D3(BJ)": 5.79, "CCSD(T)": 5.64}, "agreement": "They agree on its sign, and span 0.18 eV (3% of ωB97M-V's).", "of_which_eV": {"zero-point": -0.13, "spin–orbit": -0.06}}, {"dissociative ionisation": "e⁻ + HfCp(OH) → HfCp⁺ + OH + 2 e⁻", "eV": {"ωB97M-V": 11.72, "PBE0-D3(BJ)": 11.52, "r²SCAN-D4": 11.61, "B2GP-PLYP-D3(BJ)": 11.72, "CCSD(T)": 11.81}, "agreement": "They agree on its sign, and span 0.29 eV (2% of ωB97M-V's).", "of_which_eV": {"zero-point": -0.1, "spin–orbit": 0.01}, "dissociation_energy_of_HfCp(OH)⁺_into_these_in_ωB97M-V_eV": 5.62}, {"dissociative ionisation": "e⁻ + HfCp(OH) → HfCp + OH⁺ + 2 e⁻", "eV": {"ωB97M-V": 18.73, "PBE0-D3(BJ)": 18.57, "r²SCAN-D4": 18.7, "B2GP-PLYP-D3(BJ)": 18.72, "CCSD(T)": 18.56}, "agreement": "They agree on its sign, and span 0.17 eV (1% of ωB97M-V's).", "of_which_eV": {"zero-point": -0.17, "spin–orbit": -0.06}, "dissociation_energy_of_HfCp(OH)⁺_into_these_in_ωB97M-V_eV": 12.62}, {"dissociative attachment": "e⁻ + HfCp(OH) → HfCp⁻ + OH", "eV": {"ωB97M-V": 5.52, "PBE0-D3(BJ)": 5.12, "r²SCAN-D4": 5.17, "B2GP-PLYP-D3(BJ)": 5.49, "CCSD(T)": 5.25}, "agreement": "They agree on its sign, and span 0.40 eV (7% of ωB97M-V's).", "of_which_eV": {"zero-point": -0.17, "spin–orbit": 0.02}, "dissociation_energy_of_HfCp(OH)⁻_into_these_in_ωB97M-V_eV": 5.71}, {"dissociative attachment": "e⁻ + HfCp(OH) → HfCp + OH⁻", "eV": {"ωB97M-V": 4.05, "PBE0-D3(BJ)": 4.03, "r²SCAN-D4": 4.1, "B2GP-PLYP-D3(BJ)": 4.05, "CCSD(T)": 3.86}, "agreement": "They agree on its sign, and span 0.24 eV (6% of ωB97M-V's).", "of_which_eV": {"zero-point": -0.12, "spin–orbit": -0.06}, "dissociation_energy_of_HfCp(OH)⁻_into_these_in_ωB97M-V_eV": 4.24}, {"ion pair": "e⁻ + HfCp(OH) → HfCp⁺ + OH⁻ + e⁻", "eV": {"ωB97M-V": 10.02, "PBE0-D3(BJ)": 9.94, "r²SCAN-D4": 9.99, "B2GP-PLYP-D3(BJ)": 9.98, "CCSD(T)": 10.03}, "agreement": "They agree on its sign, and span 0.09 eV (1% of ωB97M-V's).", "of_which_eV": {"zero-point": -0.1, "spin–orbit": 0.01}}]}], "notes": ["In ωB97M-V the lowest dissociative ionisation here is e⁻ + HfCp(OH) → Hf(OH)⁺ + Cp + 2 e⁻, at 10.73 eV. It's the lowest in the other methods too.", "In ωB97M-V the lowest dissociative attachment here is e⁻ + HfCp(OH) → Hf(OH) + Cp⁻, at 2.53 eV. It's the lowest in the other methods too."]}, "structures": [{"species": "HfCp(OH)", "spin": "singlet", "⟨S²⟩_in_ωB97M-V": 0.31, "spins_relaxed": ["singlet", "triplet"], "electronic_energies_of_other_low_spins_over_this_one_eV": {"triplet": {"ωB97M-V": 0.35, "PBE0-D3(BJ)": 0.09, "r²SCAN-D4": 0.02, "B2GP-PLYP-D3(BJ)": 0.19}}, "starts_relaxed": {"by the learned potential": 66, "by DFT": 3}, "in_ωB97X-D3(BJ)": {"parts": [{"part": "Hf", "count": 1, "Hirshfeld_charge_e": 0.33, "Hirshfeld_spin": 0.0}, {"part": "Cp", "count": 1, "distances_Å": {"Hf–C": [2.524, 2.533, 2.534, 2.549, 2.549]}, "Hirshfeld_charge_e": -0.11, "Hirshfeld_spin": 0.0}, {"part": "OH", "count": 1, "distances_Å": {"Hf–O": 1.913}, "Hirshfeld_charge_e": -0.23, "Hirshfeld_spin": 0.0}], "angles_degrees": {"Cp–Hf–O": [179]}, "zero_point_energy_eV": 2.63, "atoms_Å": "Hf 0.000 0.000 0.000; C 0.224 2.259 -1.159; C 1.494 1.642 -1.252; C 1.367 0.495 -2.075; C 0.014 0.404 -2.491; C -0.692 1.496 -1.924; H -0.008 3.164 -0.598; H 2.411 1.989 -0.774; H 2.170 -0.189 -2.348; H -0.405 -0.359 -3.148; H -1.751 1.716 -2.061; O -0.424 -1.092 1.513; H -0.638 -1.644 2.260"}}, {"species": "HfCp(OH)⁺", "spin": "doublet", "⟨S²⟩_in_ωB97M-V": 0.75, "starts_relaxed": {"by the learned potential": 22, "by DFT": 3}, "in_ωB97X-D3(BJ)": {"parts": [{"part": "Hf", "count": 1, "Hirshfeld_charge_e": 0.89, "Hirshfeld_spin": 0.88}, {"part": "Cp", "count": 1, "distances_Å": {"Hf–C": [2.38, 2.415, 2.415, 2.489, 2.489]}, "Hirshfeld_charge_e": 0.22, "Hirshfeld_spin": 0.11}, {"part": "OH", "count": 1, "distances_Å": {"Hf–O": 1.876}, "Hirshfeld_charge_e": -0.12, "Hirshfeld_spin": 0.01}], "angles_degrees": {"Cp–Hf–O": [128]}, "zero_point_energy_eV": 2.674, "atoms_Å": "Hf 0.000 0.000 0.000; C 0.443 2.325 -0.249; C 1.651 1.657 -0.603; C 1.414 0.950 -1.815; C 0.069 1.165 -2.199; C -0.542 2.007 -1.228; H 0.297 2.965 0.622; H 2.598 1.710 -0.063; H 2.150 0.347 -2.352; H -0.421 0.757 -3.086; H -1.568 2.378 -1.253; O -0.486 0.048 1.811; H -0.700 0.262 2.723"}}, {"species": "HfCp(OH)⁻", "spin": "doublet", "⟨S²⟩_in_ωB97M-V": 0.76, "spins_relaxed": ["doublet", "quartet"], "starts_relaxed": {"by the learned potential": 44, "by DFT": 6}, "in_ωB97X-D3(BJ)": {"parts": [{"part": "Hf", "count": 1, "Hirshfeld_charge_e": -0.12, "Hirshfeld_spin": 0.79}, {"part": "Cp", "count": 1, "distances_Å": {"Hf–C": [2.473, 2.517, 2.532, 2.604, 2.613]}, "Hirshfeld_charge_e": -0.56, "Hirshfeld_spin": 0.22}, {"part": "OH", "count": 1, "distances_Å": {"Hf–O": 1.951}, "Hirshfeld_charge_e": -0.32, "Hirshfeld_spin": 0.0}], "angles_degrees": {"Cp–Hf–O": [177]}, "zero_point_energy_eV": 2.56, "atoms_Å": "Hf 0.000 0.000 0.000; C 0.256 2.283 -1.246; C 1.506 1.615 -1.238; C 1.372 0.421 -2.013; C 0.024 0.368 -2.490; C -0.652 1.521 -2.011; H 0.018 3.201 -0.708; H 2.413 1.965 -0.744; H 2.171 -0.278 -2.260; H -0.402 -0.400 -3.136; H -1.705 1.756 -2.167; O -0.360 -1.154 1.532; H -0.494 -1.763 2.249"}}], "notes_on_the_results": {"doubts": ["In ωB97M-V, HfCp(OH) is a mixture of spins (⟨S²⟩ is 0.31, against 0.00 for a pure singlet), and no energy is corrected for that.", "In the reference determinant of B2GP-PLYP-D3(BJ), HfCp(OH)⁻ is a mixture of spins (⟨S²⟩ is 1.05, against 0.75 for a pure doublet), which makes B2GP-PLYP-D3(BJ) less sure.", "In ωB97M-V, Hf(OH)⁺ is a mixture of spins (⟨S²⟩ is 0.22, against 0.00 for a pure singlet), and no energy is corrected for that.", "In ωB97M-V, Hf(OH)⁻ slid away from the electronic state that it started in.", "In the reference determinant of CCSD(T), HfCp is a mixture of spins (⟨S²⟩ is 0.97, against 0.75 for a pure doublet), which makes CCSD(T) and B2GP-PLYP-D3(BJ) less sure.", "The methods disagree on the spin of HfCp⁺: the triplet is lower in PBE0-D3(BJ) and r²SCAN-D4, by up to 0.08 eV. The relaxed HfCp⁺ is taken as the singlet in every method.", "In ωB97M-V, HfCp⁺ is a mixture of spins (⟨S²⟩ is 0.61, against 0.00 for a pure singlet), and no energy is corrected for that.", "In the reference determinant of CCSD(T), HfCp⁻ is a mixture of spins (⟨S²⟩ is 2.22, against 2.00 for a pure triplet), which makes CCSD(T) and B2GP-PLYP-D3(BJ) less sure.", "In the reference determinant of B2GP-PLYP-D3(BJ), HfCp(OH)⁻ at the neutral's structure is a mixture of spins (⟨S²⟩ is 1.10, against 0.75 for a pure doublet), which makes B2GP-PLYP-D3(BJ) less sure.", "In ωB97M-V, HfCp(OH) at the anion's structure is a mixture of spins (⟨S²⟩ is 0.39, against 0.00 for a pure singlet), and no energy is corrected for that."]}, "run_times": ["search over shapes, conformers and spins, with the learned potential OrbMol-v2, 2 runs (11 to 13 atoms): 37 to 43 s each on 4 vCPUs (AMD EPYC, Intel Xeon).", "ωB97X-D3(BJ) relaxations of a neutral species, with its vibrations, and its single points in four functionals and with spin–orbit coupling, and its ions at that structure, its Hartree–Fock orbitals and its dipole in small fields, in PySCF, 2 runs (11 to 13 atoms): 1,444 to 1,466 s each on 8 vCPUs (AMD EPYC).", "CCSD(T) in a quadruple-zeta basis, in PySCF, 12 runs (11 to 13 atoms): 1,171 to 6,716 s each on 16 vCPUs (AMD EPYC, Intel Xeon).", "search over the ions' shapes, conformers and spins, with the learned potential OrbMol-v2, 4 runs (3 to 13 atoms): 22 to 84 s each on 4 vCPUs (AMD EPYC).", "ωB97X-D3(BJ) relaxations of a cation, with its vibrations, and its single points in four functionals and with spin–orbit coupling, in PySCF, 2 runs (11 to 13 atoms): 729 to 960 s each on 8 vCPUs (AMD EPYC).", "ωB97X-D3(BJ) relaxations of an anion, with its vibrations, and its single points in four functionals and with spin–orbit coupling, in PySCF, 2 runs (11 to 13 atoms): 1,619 to 2,019 s each on 8 vCPUs (AMD EPYC).", "ωB97X-D3(BJ) relaxations of a neutral species, with its vibrations, and its single points in four functionals and with spin–orbit coupling, and its ions at that structure, its Hartree–Fock orbitals and its dipole in small fields, in PySCF, 3 runs (2 to 10 atoms): 21 to 519 s each on 4 vCPUs (AMD EPYC).", "CCSD(T) in a quadruple-zeta basis, in PySCF, 6 runs (2 to 3 atoms): 8 to 179 s each on 4 vCPUs (AMD EPYC).", "ωB97X-D3(BJ) relaxations of a cation, with its vibrations, and its single points in four functionals and with spin–orbit coupling, in PySCF, 3 runs (2 to 10 atoms): 16 to 537 s each on 4 vCPUs (AMD EPYC).", "ωB97X-D3(BJ) relaxations of an anion, with its vibrations, and its single points in four functionals and with spin–orbit coupling, in PySCF, 3 runs (2 to 10 atoms): 16 to 600 s each on 4 vCPUs (AMD EPYC).", "CCSD(T) in a quadruple-zeta basis, in PySCF, 3 runs (10 atoms): 145 to 487 s each on 8 vCPUs (AMD EPYC, Intel Xeon).", "a repeat of two charges' ωB97M-V single points, for the orbital between them, in PySCF, 3 runs (13 atoms): 142 to 165 s each on 8 vCPUs (AMD EPYC, Intel Xeon)."]}